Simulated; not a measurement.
{"material": "amorphous Si₇₃La₂₇ oxide", "nominal_atomic_percent": {"La": 9.42, "O": 65.1, "Si": 25.48}, "how_its_cells_were_made": "The learned potential PET-MAD-S 1.6 cooled 6 melts of about 102 atoms (starting temperature 3300 to 4100 K) at 73 to 90 K/ps, with its pressure corrected to DFT's, to 45% of their starting temperature, and then to 300 K in a few ps. VASP, in r²SCAN+rVV10 without spin, then relaxed each glass's atoms and volume at 0 K. Springs kept the hot anions from pairing. So fast a quench leaves more disorder than a real glass has, and the composition may really crystallise or unmix.", "cell": "Number 1 of 6. One cell's values scatter about the glass's.", "atoms_in_the_cell": {"La": 10, "O": 67, "Si": 26}, "structure": {"method": "A learned potential's quench, last relaxed in r²SCAN+rVV10 by our DFT code.", "cubic_cell_side_angstrom": 11.335, "positions_angstrom": {"La": [[7.47, 5.41, 3.88], [8.1, 3.16, 0.06], [0.49, 8.22, 4.04], [5.29, 8.17, 8.8], [9.54, 7.76, 0.7], [1.64, 3.03, 11.06], [2.69, 7.06, 0.34], [0.38, 0.76, 5.11], [4.05, 10.77, 6.49], [6.07, 9.18, 3.57]], "O": [[1.3, 8.6, 1.79], [4.65, 2.73, 2.66], [4.37, 8.79, 10.84], [9.63, 9.14, 7.72], [7.33, 6.89, 2.13], [10.25, 0.31, 2.7], [9.46, 9.03, 2.69], [0.06, 3.93, 3.15], [8.25, 5.56, 0.13], [0.75, 7.2, 8.21], [3.93, 5.25, 2.36], [4.58, 8.5, 6.32], [3.84, 6.38, 4.79], [6.25, 10.67, 5.68], [4.61, 1.98, 5.33], [11.05, 0.11, 7.68], [0.02, 1.88, 0.82], [4.29, 10.67, 3.67], [0.25, 4.92, 9.47], [6.78, 0.42, 10.59], [10.16, 4.24, 7.36], [1.7, 0.54, 9.59], [2.0, 9.63, 10.86], [2.62, 1.37, 3.73], [6.22, 3.24, 7.2], [5.93, 4.08, 4.73], [4.94, 6.1, 7.2], [8.73, 0.05, 6.55], [4.08, 0.05, 10.49], [1.25, 4.94, 1.02], [1.7, 6.0, 3.36], [2.97, 3.87, 4.37], [2.42, 5.53, 7.15], [6.15, 4.57, 1.33], [10.15, 2.25, 4.72], [3.51, 6.39, 9.44], [0.54, 2.54, 8.57], [2.31, 11.09, 1.7], [11.21, 10.53, 0.61], [4.35, 7.94, 1.96], [1.98, 0.96, 6.92], [7.41, 7.73, 8.27], [5.94, 7.02, 11.33], [1.78, 7.99, 5.91], [4.09, 3.95, 8.54], [9.54, 4.77, 4.87], [8.47, 9.46, 10.9], [1.75, 10.35, 4.18], [5.08, 1.57, 8.75], [6.46, 3.54, 9.87], [9.23, 6.69, 6.65], [3.78, 3.59, 0.31], [9.74, 6.92, 9.23], [9.65, 3.16, 9.79], [6.36, 9.48, 1.34], [7.24, 1.79, 5.27], [8.92, 0.01, 9.15], [8.07, 10.92, 3.99], [0.37, 7.18, 10.87], [0.25, 5.96, 5.88], [10.47, 10.12, 4.79], [8.76, 3.6, 2.7], [6.31, 7.12, 4.98], [5.72, 10.46, 8.51], [10.71, 6.43, 2.45], [9.03, 0.66, 0.36], [3.09, 9.88, 8.44]], "Si": [[5.31, 8.44, 0.75], [6.04, 2.8, 5.67], [3.77, 2.51, 4.02], [1.39, 6.74, 6.8], [5.52, 3.13, 8.66], [8.26, 10.99, 10.6], [10.5, 0.57, 1.11], [3.15, 5.38, 3.78], [1.36, 9.97, 0.97], [3.71, 5.47, 8.14], [10.12, 5.4, 6.25], [0.5, 5.3, 2.41], [4.93, 7.01, 5.82], [9.54, 10.76, 7.8], [5.46, 0.25, 9.61], [9.53, 10.39, 3.51], [2.83, 11.1, 3.25], [8.94, 7.66, 7.98], [9.94, 3.5, 3.77], [4.62, 3.98, 1.6], [1.01, 0.99, 8.19], [11.31, 6.57, 9.47], [6.89, 6.02, 0.83], [7.55, 0.21, 5.45], [2.81, 10.6, 9.83], [10.71, 3.7, 8.77]]}}, "density": {"method": "The volume that VASP's r²SCAN+rVV10 gave after the learned potential's quench.", "known_error": "It was 4% from the measured density (root mean square) in 45 oxide glasses and dense films.", "g_per_cm3": 3.64}, "thermal_conductivity": {"method": "Calculated by the harmonic theory of Allen and Feldman, in r²SCAN+rVV10 without spin, by our plane-wave PAW DFT code. That relaxed the cell's atoms again at its volume, to 0.003 eV/Å, and found its force constants by perturbation theory, at 500 eV and Γ. They were interpolated to 4×4×4 wavevectors, with the long-ranged forces of the Born charges. A mode's diffusivity sums its couplings to the others by the heat flux, and we gave that sum's delta function a Gaussian's standard deviation of 1.3 meV, which is four spacings of the lower half of the modes. The modes have Bose–Einstein statistics, and the structure is frozen at every temperature. Anharmonicity, the long free paths of sound waves, any electrons' heat and a film's interfaces are left out.", "known_error": "It usually reads low, and it failed its check on films. For about 55 bulk oxide glasses at room temperature, it gave a median 0.8 of the measured value, and 0.65 to 1.1 for eight in ten. About a quarter of those were measured as diffusivities, which we multiplied by our own heat capacities. For 19 oxide and nitride films the median was 0.8 too, but that range was 0.5 to 1.6, and it predicted the changes between one laboratory's films no better than assuming none. In–Zn and In–Ga–Zn oxides read 0.45 to 0.75, and no oxide of Hf or Zr could be checked. Other temperatures are nearly unchecked, and the cold values can be much lower still, as Si₃N₄'s was at 100 K.", "at_300_k_w_per_m_k": 0.699, "along_x_y_and_z_at_300_k_w_per_m_k": [0.725, 0.712, 0.66], "by_temperature_w_per_m_k": {"100 K": 0.373, "150 K": 0.498, "200 K": 0.586, "250 K": 0.65, "300 K": 0.699, "400 K": 0.768, "500 K": 0.812, "600 K": 0.841}}, "dielectric_response": {"method": "Perturbation theory in r²SCAN+rVV10 by our DFT code, on a shifted 2×2×2 mesh, with the ions' part from the harmonic modes at Γ. One soft mode can dominate that part in a cell.", "known_error": "These weren't themselves checked against measurements. In 356 oxide cells both constants were a median 2% above those of a method in VASP, whose static constant erred by about 25% against measured oxides. That one was 1.6 to 1.8 times too high for five of nine films with much La or Zr, and only 0.4 to 0.6 of the four highest measured constants, those of Nb₂O₅, SrTa₂O₆, LaLuO₃ and a bismuth borate.", "electronic_dielectric_constant": 2.79, "static_dielectric_constant": 9.2, "mean_born_charges_e": {"La": 3.94, "O": -1.86, "Si": 3.27}}, "run_times": ["r²SCAN+rVV10 relaxation, perturbation theory with a field and Allen–Feldman sums in our DFT code (103 atoms): 582 s on 16 vCPUs (AMD EPYC)."]}